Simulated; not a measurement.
{"compound": "Ti(C10H11)Cl3", "formula": "C10H11Cl3Ti", "g_per_mol": 285.4, "ligands_with_charges_guessed_from_their_bond_lengths": {"C10H11": "c1cc2c([cH-]1)C1CCC2C1, bound by 5 C", "Cl": "[Cl-], bound by 1 Cl"}, "crystal": "The start is a measured structure (at 296 K, Gallucci et al., 1997, doi:10.1107/S0108270197006781; COD 2006586). As it's used here, it's in Pca2_1 and is made of molecules, with 4 C10H11Cl3Ti in a primitive cell.", "method": "Plane-wave PAW DFT in VASP 6.6.1, at 520 eV, without spin–orbit coupling. rev-vdW-DF2 relaxed the crystal, with its cell and in its starting symmetry unless a mode at Γ proved clearly unstable, and the free molecule. r²SCAN-D4, r²SCAN+rVV10 and, in all but the dearest crystals, PBE0-D4 are single points on those structures. The compound is taken to stay this crystal and to evaporate whole: melting, other crystal forms, the loss of a ligand and decomposition weren't calculated, so a value doesn't show that it can be sublimed. Each molecule is in a cube that keeps it over 9 Å from its images, with a dipole correction. The crystal's k-mesh is 2×2×2 for its energies, in a primitive cell of 9.0×10.1×12.3 Å. PBE0's exact exchange is cut off at 7 Å in both phases. No larger or smaller molecule was tried in the vapour. Its vibrations weren't calculated, so it has no vapour pressure, and the crystal's stability is untested.", "known_errors": ["In a check against measurements, rev-vdW-DF2 met our marks for enthalpies and temperatures, but missed our mark for changes between like compounds. They're mostly halides, carbonyls, cyclopentadienyls and β-diketonates, with no amide or alkoxide. Some vibrations, single points and gases' shapes were redone after its first scores.", "On 69 measured crystals the enthalpy's mean error was 13% in rev-vdW-DF2, 13% in r²SCAN-D4, 19% in r²SCAN+rVV10 and 11% in PBE0-D4, with biases of +8%, +3%, +17% and +3%. Part of that is the measurements', as two of one compound differ by 13% on average, in the 39 that have several. In rev-vdW-DF2 the change between 92 like pairs was off by 14 kJ/mol (81% of its mean size), with the right sign in 40 of the 53 changes of 10 kJ/mol or more.", "On 29, the kelvins at which a measured pressure is reached were off by 8%, 12%, 8% and 12%, in that order of methods, and the pressures by a mean 1.0, 1.6, 1.0 and 1.7 powers of ten. For the 16 metal-organics, hypothetical packings included, log10 of the calculated pressure over the measured one averaged +1.2, +1.9, +0.1 and +2.4, and 9 M(acac)3's entropies of sublimation were 12 to 20% too high, which r²SCAN+rVV10's high enthalpies offset.", "Hypothetical packings were off by 24% in 25 enthalpies and 15% in 6 temperatures, in rev-vdW-DF2. The worst temperature, ZrBr4's, was off by -44%.", "A second DFT program, our DFT code, repeated 44 early crystals' static energies on the same structures. It differed by a mean 1.5% in r²SCAN+rVV10, but was always lower in rev-vdW-DF2: by 4 to 7% for compounds with carbon, and by up to 18% for halides.", "In small crystals, 680 eV (six tested) or finer grids (five) moved the static energies by 0.6% at most. Another 3 Å on the least vacuum and the mesh's least repeat (eleven) moved them by up to 0.3%, or 2% in SbI3. A larger cell for the vibrations moved six crystals' entropies by up to 1.6%, and their lowest optical modes by up to 7%, but in 39 whose first cell had forces of over 0.04 eV/Å it moved the entropy by up to 6%, and in 17 of those a low mode by 10 to 58%. ", "For a random 30 early molecules of over 35 atoms, a longer search of the gas's shapes, from another seed, gained at most 0.6 kJ/mol (0.3% of the static energy). "], "spin": {"net_unpaired_electrons": "0", "about": "No other spin of the crystal's own molecule was calculated."}, "sublimation": [{"change": "Ti(C10H11)Cl3, crystal → Ti(C10H11)Cl3, gas", "static_energy_kJ_per_mol": {"rev-vdW-DF2": 110.8, "r²SCAN-D4": 96.6, "r²SCAN+rVV10": 114.0, "PBE0-D4": 98.6, "range": "17.4 kJ/mol, 17% of their mean size"}, "enthalpy_at_298_K_kJ_per_mol_guessed_as_2RT_less": {"rev-vdW-DF2": 105.8, "r²SCAN-D4": 91.6, "r²SCAN+rVV10": 109.0, "PBE0-D4": 93.6, "range": "17.4 kJ/mol, 17% of their mean size"}}], "parts_of_the_first_static_energy_kJ_per_mol": {"parting_the_rigid_molecules_in_rev-vdW-DF2": 113.2, "their_relaxing_in_the_gas_in_rev-vdW-DF2": -2.4, "the_D4_term_of_r²SCAN-D4": 55.5, "the_D4_term_of_PBE0-D4": 96.2}, "in_rev-vdW-DF2": {"mean_bonds_Å": {"measured": {"Ti–Cl": 2.236, "Ti–C": 2.34}, "relaxed_crystal": {"Ti–Cl": 2.246, "Ti–C": 2.358}, "gas": {"Ti–Cl": 2.232, "Ti–C": 2.371}}, "crystal": {"density_g_per_cm3": 1.7, "short_contacts_between_molecules_Å": {"Cl···H": 2.6, "H···H": 2.31, "Cl···C": 3.53, "Ti···C": 4.12}, "space_group": "Pca2_1", "hall_symbol": "P 2c -2ac", "cell_Å_and_degrees": [12.27, 8.999, 10.098, 90.0, 90.0, 90.0], "fractional_sites": "Ti 0.0202 0.1064 0.9921; Cl 0.1179 0.1741 0.1700; Cl 0.0614 0.8638 0.9734; Cl 0.1080 0.2148 0.8225; C 0.7754 0.5063 0.9872; C 0.7721 0.4652 0.1372; C 0.9574 0.4814 0.0655; C 0.8888 0.4472 0.9399; C 0.8852 0.3898 0.1620; C 0.8392 0.0335 0.9716; C 0.8552 0.1498 0.8773; C 0.8520 0.0925 0.1021; C 0.8783 0.2809 0.9502; C 0.8764 0.2456 0.0877; H 0.7720 0.6276 0.9730; H 0.7076 0.4570 0.9310; H 0.7642 0.5652 0.1990; H 0.7041 0.3901 0.1614; H 0.9578 0.6007 0.0897; H 0.0418 0.4405 0.0592; H 0.9177 0.4936 0.8456; H 0.9111 0.3838 0.2660; H 0.8237 0.9176 0.9475; H 0.8546 0.1363 0.7700; H 0.8480 0.0287 0.1935"}, "gas": {"Ti(C10H11)Cl3": {"search": "The learned potential OrbMol-v2 relaxed 16 shaken starts, with any groups turned, and no other isomer tried. DFT relaxed the shape that it has in the crystal's start, and the potential's lowest. They ended within 0.3 kJ/mol. One ring was then turned halfway to its next atom and it was relaxed again, which gained under 0.3 kJ/mol, if anything.", "ligand_atoms_at_bonding_distance": "Ti has 5 C and 3 Cl", "dipole_D": 5.32, "structure_Å": "Ti 0.799 -0.273 0.524; Cl 1.491 1.846 0.649; Cl 1.880 -1.283 2.195; Cl 1.772 -1.092 -1.310; C -3.055 0.177 -2.118; C -3.179 1.473 -1.254; C -0.952 1.309 -2.099; C -1.522 -0.136 -2.094; C -1.705 1.771 -0.822; C -1.135 -1.132 1.534; C -1.108 -1.642 0.202; C -1.293 0.286 1.487; C -1.250 -0.532 -0.668; C -1.363 0.647 0.118; H -3.377 0.358 -3.155; H -3.651 -0.657 -1.722; H -3.565 2.314 -1.851; H -3.843 1.345 -0.388; H -1.261 1.875 -2.992; H 0.141 1.347 -2.000; H -1.170 -0.816 -2.879; H -1.516 2.793 -0.472; H -0.990 -1.720 2.436; H -0.947 -2.682 -0.077; H -1.295 0.953 2.347"}}}, "run_times": ["r²SCAN single point on a molecule, to choose its spin, in VASP (25 atoms): 94 s on 16 vCPUs (AMD EPYC).", "rev-vdW-DF2 relaxation of a crystal and its cell in VASP (100 atoms): 769 s on 16 vCPUs (Intel Xeon).", "single points on a crystal, up to r²SCAN+rVV10, in VASP (100 atoms): 906 s on 16 vCPUs (AMD EPYC).", "single points on a crystal, up to PBE0, in VASP (100 atoms): 2,694 s on 16 vCPUs (AMD EPYC).", "rev-vdW-DF2 single point on a molecule in its crystal's shape, in VASP (25 atoms): 81 s on 16 vCPUs (AMD EPYC).", "a search of a molecule's shapes, with the learned potential OrbMol-v2 (25 atoms): 47 s on 8 vCPUs (AMD EPYC).", "rev-vdW-DF2 relaxation of a molecule in VASP, 3 runs (25 atoms): 220 to 705 s each on 16 vCPUs (AMD EPYC).", "single points on a molecule, up to r²SCAN+rVV10, in VASP (25 atoms): 256 s on 16 vCPUs (AMD EPYC).", "single points on a molecule, up to PBE0, in VASP (25 atoms): 161 s on 16 vCPUs (AMD EPYC)."]}